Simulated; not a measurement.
{"series": "Fluorite oxides with 2 Sn on cation sites, in a cell of 32 formula units, as a (001) film at +2% strain", "what_changes": "the host", "about": "These values are gathered from the members' own records, and the series may have further members that aren't given here. A pair of members is compared in the methods that have both. The methods disagree on it if two put it in opposite orders, each by more than any stated margin, and it's otherwise too close to tell if one is within that margin. Signs are counted likewise. A percentage is null where the mean size is within the margin. Agreement between methods doesn't show that they're right.", "quantities": [{"quantity": "the monoclinic (P2₁/c) phase's energy over that of the polar phase in the film's named orientation, in meV per formula unit", "methods_and_checks": ["DFT, from structures that the learned potential PET-MAD proposed. Each semilocal functional has its own relaxations, and any other method is a single point on those of r²SCAN+rVV10. A film is a bulk cell, strained from its own composition's stress-free polar phase. This phase takes its lowest orientation on that plane in r²SCAN+rVV10, while the polar one that it's set against isn't turned. The other methods mostly keep that orientation, which needn't be their lowest. The nearest checks against measurements follow, for r²SCAN+rVV10. The tetragonal phase's energy over the monoclinic's at 0 K, against the heats of that change in hot HfO2 and ZrO2: 28% too high on 2 values (mark 30%); the change is 98% off. This missed our marks. Whether the dopants with which one lab found a high remanent polarisation (Y, La, Sr, Ba, Nd, Sm and Er) favour polar over monoclinic HfO2, at 6.25%, more than those with a low one (Al, Ga, In, Mg, Co and Ni): 42 of 42 pairs go the right way. This met our marks. The order within either group wasn't tested. Which way HfO2's phases move with more Y, Sr, Ba, Mg or Ce, against experiment: 5 of 6 go the right way. This met our marks. The wrong one is Mg's."], "members": [{"member": "Hf0.5Zr0.5O2", "r²SCAN+rVV10": -64.1, "r²SCAN": -79.5, "PBEsol": -80.1, "LDA": -70.4, "HSE06": -88.2}, {"member": "HfO2", "r²SCAN+rVV10": -70.7, "r²SCAN": -87.1, "PBEsol": -85.5, "LDA": -76.6, "HSE06": -86.5}, {"member": "ZrO2", "r²SCAN+rVV10": -58.0, "r²SCAN": -73.3, "PBEsol": -75.3, "LDA": -65.2, "HSE06": -88.9}], "agreement": {"margin": 2.0, "all methods": {"on_each_member's_sign": {"agree": 3, "disagree": 0}, "on_each_pair's_order": {"agree": 0, "disagree": 1, "too_close_to_tell": 2}}, "r²SCAN against r²SCAN+rVV10": {"on_each_member's_sign": {"agree": 3, "disagree": 0}, "on_each_pair's_order": {"agree": 3, "disagree": 0}, "mean_difference": -15.7, "mean_absolute_difference_as_percent_of_the_mean_size": 24.4, "mean_absolute_difference_in_changes_between_members_as_percent_of_their_mean_size": 8.7}, "PBEsol against r²SCAN+rVV10": {"on_each_member's_sign": {"agree": 3, "disagree": 0}, "on_each_pair's_order": {"agree": 3, "disagree": 0}, "mean_difference": -16.0, "mean_absolute_difference_as_percent_of_the_mean_size": 24.9, "mean_absolute_difference_in_changes_between_members_as_percent_of_their_mean_size": 19.7}, "LDA against r²SCAN+rVV10": {"on_each_member's_sign": {"agree": 3, "disagree": 0}, "on_each_pair's_order": {"agree": 3, "disagree": 0}, "mean_difference": -6.47, "mean_absolute_difference_as_percent_of_the_mean_size": 10.1, "mean_absolute_difference_in_changes_between_members_as_percent_of_their_mean_size": 10.2}, "HSE06 against r²SCAN+rVV10": {"on_each_member's_sign": {"agree": 3, "disagree": 0}, "on_each_pair's_order": {"agree": 0, "disagree": 1, "too_close_to_tell": 2}, "mean_difference": -23.6, "mean_absolute_difference_as_percent_of_the_mean_size": 36.7, "mean_absolute_difference_in_changes_between_members_as_percent_of_their_mean_size": 118.9}}}, {"quantity": "the best-oriented polar phase's energy over that of the polar phase in the film's named orientation, in meV per formula unit", "methods_and_checks": ["DFT, from structures that the learned potential PET-MAD proposed. Each semilocal functional has its own relaxations, and any other method is a single point on those of r²SCAN+rVV10. A film is a bulk cell, strained from its own composition's stress-free polar phase. This phase takes its lowest orientation on that plane in r²SCAN+rVV10, while the polar one that it's set against isn't turned. The other methods mostly keep that orientation, which needn't be their lowest. The nearest checks against measurements follow, for r²SCAN+rVV10. The tetragonal phase's energy over the monoclinic's at 0 K, against the heats of that change in hot HfO2 and ZrO2: 28% too high on 2 values (mark 30%); the change is 98% off. This missed our marks. Whether the dopants with which one lab found a high remanent polarisation (Y, La, Sr, Ba, Nd, Sm and Er) favour polar over monoclinic HfO2, at 6.25%, more than those with a low one (Al, Ga, In, Mg, Co and Ni): 42 of 42 pairs go the right way. This met our marks. The order within either group wasn't tested. Which way HfO2's phases move with more Y, Sr, Ba, Mg or Ce, against experiment: 5 of 6 go the right way. This met our marks. The wrong one is Mg's."], "members": [{"member": "Hf0.5Zr0.5O2", "r²SCAN+rVV10": -13.3, "r²SCAN": -13.5, "PBEsol": -12.0, "LDA": -11.7, "HSE06": -12.7}, {"member": "HfO2", "r²SCAN+rVV10": -14.0, "r²SCAN": -14.2, "PBEsol": -12.7, "LDA": -12.5, "HSE06": -10.9}, {"member": "ZrO2", "r²SCAN+rVV10": -12.0, "r²SCAN": -12.3, "PBEsol": -11.0, "LDA": -10.7, "HSE06": -13.1}], "agreement": {"margin": 2.0, "all methods": {"on_each_member's_sign": {"agree": 3, "disagree": 0}, "on_each_pair's_order": {"agree": 0, "disagree": 0, "too_close_to_tell": 3}}, "r²SCAN against r²SCAN+rVV10": {"on_each_member's_sign": {"agree": 3, "disagree": 0}, "on_each_pair's_order": {"agree": 0, "disagree": 0, "too_close_to_tell": 3}, "mean_difference": -0.233, "mean_absolute_difference_as_percent_of_the_mean_size": 1.8, "mean_absolute_difference_in_changes_between_members_as_percent_of_their_mean_size": null}, "PBEsol against r²SCAN+rVV10": {"on_each_member's_sign": {"agree": 3, "disagree": 0}, "on_each_pair's_order": {"agree": 0, "disagree": 0, "too_close_to_tell": 3}, "mean_difference": 1.2, "mean_absolute_difference_as_percent_of_the_mean_size": 9.2, "mean_absolute_difference_in_changes_between_members_as_percent_of_their_mean_size": null}, "LDA against r²SCAN+rVV10": {"on_each_member's_sign": {"agree": 3, "disagree": 0}, "on_each_pair's_order": {"agree": 0, "disagree": 0, "too_close_to_tell": 3}, "mean_difference": 1.47, "mean_absolute_difference_as_percent_of_the_mean_size": 11.2, "mean_absolute_difference_in_changes_between_members_as_percent_of_their_mean_size": null}, "HSE06 against r²SCAN+rVV10": {"on_each_member's_sign": {"agree": 3, "disagree": 0}, "on_each_pair's_order": {"agree": 0, "disagree": 0, "too_close_to_tell": 3}, "mean_difference": 0.867, "mean_absolute_difference_as_percent_of_the_mean_size": 12.2, "mean_absolute_difference_in_changes_between_members_as_percent_of_their_mean_size": null}}}, {"quantity": "the polar phase's gap, in eV", "methods_and_checks": ["DFT, from structures that the learned potential PET-MAD proposed. Each semilocal functional has its own relaxations, and any other method is a single point on those of r²SCAN+rVV10. A film is a bulk cell, strained from its own composition's stress-free polar phase. The gap counts a defect's level. The nearest checks against measurements follow. The HSE06 gap, against a film of Hf0.5Zr0.5O2: 6% too high on 1 value (mark 10%). This met our marks."], "members": [{"member": "Hf0.5Zr0.5O2", "r²SCAN+rVV10": 4.31, "r²SCAN": 4.36, "PBEsol": 3.62, "LDA": 3.62, "HSE06": 5.42}, {"member": "HfO2", "r²SCAN+rVV10": 4.44, "r²SCAN": 4.5, "PBEsol": 3.71, "LDA": 3.7, "HSE06": 5.55}, {"member": "ZrO2", "r²SCAN+rVV10": 4.23, "r²SCAN": 4.28, "PBEsol": 3.56, "LDA": 3.56, "HSE06": 5.32}], "agreement": {"margin": 0.03, "all methods": {"on_each_member's_sign": {"agree": 3, "disagree": 0}, "on_each_pair's_order": {"agree": 3, "disagree": 0}}, "r²SCAN against r²SCAN+rVV10": {"on_each_member's_sign": {"agree": 3, "disagree": 0}, "on_each_pair's_order": {"agree": 3, "disagree": 0}, "mean_difference": 0.0533, "mean_absolute_difference_as_percent_of_the_mean_size": 1.2, "mean_absolute_difference_in_changes_between_members_as_percent_of_their_mean_size": 4.8}, "PBEsol against r²SCAN+rVV10": {"on_each_member's_sign": {"agree": 3, "disagree": 0}, "on_each_pair's_order": {"agree": 3, "disagree": 0}, "mean_difference": -0.697, "mean_absolute_difference_as_percent_of_the_mean_size": 16.1, "mean_absolute_difference_in_changes_between_members_as_percent_of_their_mean_size": 28.6}, "LDA against r²SCAN+rVV10": {"on_each_member's_sign": {"agree": 3, "disagree": 0}, "on_each_pair's_order": {"agree": 3, "disagree": 0}, "mean_difference": -0.7, "mean_absolute_difference_as_percent_of_the_mean_size": 16.2, "mean_absolute_difference_in_changes_between_members_as_percent_of_their_mean_size": 33.3}, "HSE06 against r²SCAN+rVV10": {"on_each_member's_sign": {"agree": 3, "disagree": 0}, "on_each_pair's_order": {"agree": 3, "disagree": 0}, "mean_difference": 1.1, "mean_absolute_difference_as_percent_of_the_mean_size": 25.5, "mean_absolute_difference_in_changes_between_members_as_percent_of_their_mean_size": 9.5}}}, {"quantity": "the barrier to uniform reversal by the tetragonal structure, in meV per formula unit", "methods_and_checks": ["DFT, from structures that the learned potential PET-MAD proposed. Each semilocal functional has its own relaxations, and any other method is a single point on those of r²SCAN+rVV10. A film is a bulk cell, strained from its own composition's stress-free polar phase. A barrier is its top over the starting state, so it leaves out the larger climb from any lower structure on the way. Barriers have no measured values. The nearest checks against measurements follow, for r²SCAN+rVV10. The steepest slope of a uniform reversal's energy against its polarisation, on the route where it's least, against the coercive fields along c of (111) HfO2 films with Ce, Y or Zr: 7.7 times as large on 5 values (mark 50%). This missed our marks. Films switch by nuclei and moving walls."], "members": [{"member": "Hf0.5Zr0.5O2", "note": "Its own record lists a doubt. In r²SCAN+rVV10 the band by the tetragonal structure passes through a structure 56 meV per formula unit below both polar states. The barrier that is given counts from the start, and the climb out of that structure is larger. In r²SCAN the band by the tetragonal structure falls into another phase, and has its top between two forms of that, so its top (41.1 meV per formula unit) isn't counted as this route's barrier. In PBEsol the band by the tetragonal structure falls into another phase, and has its top between two forms of that, so its top (42.7 meV per formula unit) isn't counted as this route's barrier.", "r²SCAN+rVV10": 52.7, "LDA": 53.2, "HSE06": 51.8}, {"member": "HfO2", "note": "No value, for a reason that its own record gives."}, {"member": "ZrO2", "note": "Its own record lists a doubt. In r²SCAN the band by the tetragonal structure falls into another phase, and has its top between two forms of that, so its top (31.8 meV per formula unit) isn't counted as this route's barrier. In PBEsol the band by the tetragonal structure falls into another phase, and has its top between two forms of that, so its top (31.4 meV per formula unit) isn't counted as this route's barrier. In r²SCAN+rVV10 the band by the tetragonal structure turns sharply at its highest image, which thus wasn't climbing when the band ended. So that barrier is only that image's height, and may be no saddle's.", "r²SCAN+rVV10": 37.4, "LDA": 39.4, "HSE06": 38.4}], "agreement": {"margin": 2.0, "all methods": {"on_each_member's_sign": {"agree": 2, "disagree": 0}, "on_each_pair's_order": {"agree": 1, "disagree": 0}}, "LDA against r²SCAN+rVV10": {"on_each_member's_sign": {"agree": 2, "disagree": 0}, "on_each_pair's_order": {"agree": 1, "disagree": 0}, "mean_difference": 1.25, "mean_absolute_difference_as_percent_of_the_mean_size": 2.8, "mean_absolute_difference_in_changes_between_members_as_percent_of_their_mean_size": 9.8}, "HSE06 against r²SCAN+rVV10": {"on_each_member's_sign": {"agree": 2, "disagree": 0}, "on_each_pair's_order": {"agree": 1, "disagree": 0}, "mean_difference": 0.05, "mean_absolute_difference_as_percent_of_the_mean_size": 2.1, "mean_absolute_difference_in_changes_between_members_as_percent_of_their_mean_size": 12.4}}}, {"quantity": "the barrier to uniform reversal across the cation planes, in meV per formula unit", "methods_and_checks": ["DFT, from structures that the learned potential PET-MAD proposed. Each semilocal functional has its own relaxations, and any other method is a single point on those of r²SCAN+rVV10. A film is a bulk cell, strained from its own composition's stress-free polar phase. A barrier is its top over the starting state, so it leaves out the larger climb from any lower structure on the way. Barriers have no measured values. The nearest checks against measurements follow, for r²SCAN+rVV10. The steepest slope of a uniform reversal's energy against its polarisation, on the route where it's least, against the coercive fields along c of (111) HfO2 films with Ce, Y or Zr: 7.7 times as large on 5 values (mark 50%). This missed our marks. Films switch by nuclei and moving walls."], "members": [{"member": "Hf0.5Zr0.5O2", "r²SCAN+rVV10": 159.5, "r²SCAN": 183.0, "PBEsol": 160.3, "LDA": 145.2, "HSE06": 202.8}, {"member": "HfO2", "r²SCAN+rVV10": 174.2, "r²SCAN": 197.8, "PBEsol": 174.7, "LDA": 160.3, "HSE06": 214.5}, {"member": "ZrO2", "r²SCAN+rVV10": 145.1, "r²SCAN": 168.9, "PBEsol": 146.7, "LDA": 130.5, "HSE06": 192.9}], "agreement": {"margin": 2.0, "all methods": {"on_each_member's_sign": {"agree": 3, "disagree": 0}, "on_each_pair's_order": {"agree": 3, "disagree": 0}}, "r²SCAN against r²SCAN+rVV10": {"on_each_member's_sign": {"agree": 3, "disagree": 0}, "on_each_pair's_order": {"agree": 3, "disagree": 0}, "mean_difference": 23.6, "mean_absolute_difference_as_percent_of_the_mean_size": 14.8, "mean_absolute_difference_in_changes_between_members_as_percent_of_their_mean_size": 1.0}, "PBEsol against r²SCAN+rVV10": {"on_each_member's_sign": {"agree": 3, "disagree": 0}, "on_each_pair's_order": {"agree": 3, "disagree": 0}, "mean_difference": 0.967, "mean_absolute_difference_as_percent_of_the_mean_size": 0.6, "mean_absolute_difference_in_changes_between_members_as_percent_of_their_mean_size": 3.8}, "LDA against r²SCAN+rVV10": {"on_each_member's_sign": {"agree": 3, "disagree": 0}, "on_each_pair's_order": {"agree": 3, "disagree": 0}, "mean_difference": -14.3, "mean_absolute_difference_as_percent_of_the_mean_size": 8.9, "mean_absolute_difference_in_changes_between_members_as_percent_of_their_mean_size": 2.4}, "HSE06 against r²SCAN+rVV10": {"on_each_member's_sign": {"agree": 3, "disagree": 0}, "on_each_pair's_order": {"agree": 3, "disagree": 0}, "mean_difference": 43.8, "mean_absolute_difference_as_percent_of_the_mean_size": 27.4, "mean_absolute_difference_in_changes_between_members_as_percent_of_their_mean_size": 25.8}}}, {"quantity": "the barrier on the lowest free path found, in meV per formula unit", "methods_and_checks": ["DFT, from structures that the learned potential PET-MAD proposed. Each semilocal functional has its own relaxations, and any other method is a single point on those of r²SCAN+rVV10. A film is a bulk cell, strained from its own composition's stress-free polar phase. A barrier is its top over the starting state, so it leaves out the larger climb from any lower structure on the way. On a free path the rows of atoms needn't reverse in step, so its barrier depends on the cell's size. The main method is r²SCAN+rVV10. The other methods have only the saddle that is highest in the main one. Barriers have no measured values. The nearest checks against measurements follow, for r²SCAN+rVV10. The steepest slope of a uniform reversal's energy against its polarisation, on the route where it's least, against the coercive fields along c of (111) HfO2 films with Ce, Y or Zr: 7.7 times as large on 5 values (mark 50%). This missed our marks. Films switch by nuclei and moving walls."], "members": [{"member": "Hf0.5Zr0.5O2", "note": "Its rows are in step at its top. Its own record lists a doubt. In PET-MAD the free path passes through a structure 68 meV per formula unit below both polar states. The barrier that is given counts from the start, and the climb out of that structure is larger. On the free path HSE06 has only a point at the r²SCAN+rVV10 top, and is much lower there. Its own top may lie elsewhere on that path and be higher.", "r²SCAN+rVV10": 10.8, "r²SCAN": 4.6, "PBEsol": 9.5, "LDA": 17.6, "HSE06": 1.8}, {"member": "HfO2", "note": "Its rows are in step at its top. Its own record lists a doubt. In PET-MAD the free path passes through a structure 75 meV per formula unit below both polar states. The barrier that is given counts from the start, and the climb out of that structure is larger. On the free path HSE06 has only a point at the r²SCAN+rVV10 top, and is much lower there. Its own top may lie elsewhere on that path and be higher.", "r²SCAN+rVV10": 10.4, "r²SCAN": 4.2, "PBEsol": 8.8, "LDA": 16.7, "HSE06": 3.4}, {"member": "ZrO2", "note": "Its rows are in step at its top. Its own record lists a doubt. In PET-MAD the free path passes through a structure 60 meV per formula unit below both polar states. The barrier that is given counts from the start, and the climb out of that structure is larger. On the free path HSE06 has only a point at the r²SCAN+rVV10 top, and is much lower there. Its own top may lie elsewhere on that path and be higher.", "r²SCAN+rVV10": 11.6, "r²SCAN": 6.2, "PBEsol": 10.1, "LDA": 17.0, "HSE06": 2.2}], "agreement": {"margin": 2.0, "all methods": {"on_each_member's_sign": {"agree": 2, "disagree": 0, "too_close_to_tell": 1}, "on_each_pair's_order": {"agree": 0, "disagree": 0, "too_close_to_tell": 3}}, "r²SCAN against r²SCAN+rVV10": {"on_each_member's_sign": {"agree": 3, "disagree": 0}, "on_each_pair's_order": {"agree": 0, "disagree": 0, "too_close_to_tell": 3}, "mean_difference": -5.93, "mean_absolute_difference_as_percent_of_the_mean_size": 54.3, "mean_absolute_difference_in_changes_between_members_as_percent_of_their_mean_size": null}, "PBEsol against r²SCAN+rVV10": {"on_each_member's_sign": {"agree": 3, "disagree": 0}, "on_each_pair's_order": {"agree": 0, "disagree": 0, "too_close_to_tell": 3}, "mean_difference": -1.47, "mean_absolute_difference_as_percent_of_the_mean_size": 13.4, "mean_absolute_difference_in_changes_between_members_as_percent_of_their_mean_size": null}, "LDA against r²SCAN+rVV10": {"on_each_member's_sign": {"agree": 3, "disagree": 0}, "on_each_pair's_order": {"agree": 0, "disagree": 0, "too_close_to_tell": 3}, "mean_difference": 6.17, "mean_absolute_difference_as_percent_of_the_mean_size": 56.4, "mean_absolute_difference_in_changes_between_members_as_percent_of_their_mean_size": null}, "HSE06 against r²SCAN+rVV10": {"on_each_member's_sign": {"agree": 2, "disagree": 0, "too_close_to_tell": 1}, "on_each_pair's_order": {"agree": 0, "disagree": 0, "too_close_to_tell": 3}, "mean_difference": -8.47, "mean_absolute_difference_as_percent_of_the_mean_size": 77.4, "mean_absolute_difference_in_changes_between_members_as_percent_of_their_mean_size": null}}}, {"quantity": "the polarisation that reverses by the tetragonal structure, in μC/cm²", "methods_and_checks": ["DFT, from structures that the learned potential PET-MAD proposed. Each semilocal functional has its own relaxations, and any other method is a single point on those of r²SCAN+rVV10. A film is a bulk cell, strained from its own composition's stress-free polar phase. The nearest checks against measurements follow, for r²SCAN+rVV10. The polarisation by the tetragonal route, against spontaneous ones inferred from Y-doped HfO2 films: 12% off on 3 values (mark 20%). This met our marks. That polarisation, against √3 times the remanent one of (111) HfO2 films with Ce, Y or Zr: 2.1 times as large on 5 values (mark 20%); the changes are 46% off; 2 of 2 go the right way. This missed our marks. A remanent value counts only the part of a film that is polar and switches."], "members": [{"member": "Hf0.5Zr0.5O2", "r²SCAN+rVV10": 42.6, "r²SCAN": 39.0, "PBEsol": 43.7, "LDA": 48.0}, {"member": "HfO2", "r²SCAN+rVV10": 43.5, "r²SCAN": 39.7, "PBEsol": 44.1, "LDA": 48.4}, {"member": "ZrO2", "r²SCAN+rVV10": 41.5, "r²SCAN": 37.7, "PBEsol": 42.9, "LDA": 47.2}], "agreement": {"margin": 0.3, "all methods": {"on_each_member's_sign": {"agree": 3, "disagree": 0}, "on_each_pair's_order": {"agree": 3, "disagree": 0}}, "r²SCAN against r²SCAN+rVV10": {"on_each_member's_sign": {"agree": 3, "disagree": 0}, "on_each_pair's_order": {"agree": 3, "disagree": 0}, "mean_difference": -3.73, "mean_absolute_difference_as_percent_of_the_mean_size": 8.8, "mean_absolute_difference_in_changes_between_members_as_percent_of_their_mean_size": 10.0}, "PBEsol against r²SCAN+rVV10": {"on_each_member's_sign": {"agree": 3, "disagree": 0}, "on_each_pair's_order": {"agree": 3, "disagree": 0}, "mean_difference": 1.03, "mean_absolute_difference_as_percent_of_the_mean_size": 2.4, "mean_absolute_difference_in_changes_between_members_as_percent_of_their_mean_size": 40.0}, "LDA against r²SCAN+rVV10": {"on_each_member's_sign": {"agree": 3, "disagree": 0}, "on_each_pair's_order": {"agree": 3, "disagree": 0}, "mean_difference": 5.33, "mean_absolute_difference_as_percent_of_the_mean_size": 12.5, "mean_absolute_difference_in_changes_between_members_as_percent_of_their_mean_size": 40.0}}}, {"quantity": "the polarisation that reverses across the cation planes, in μC/cm²", "methods_and_checks": ["DFT, from structures that the learned potential PET-MAD proposed. Each semilocal functional has its own relaxations, and any other method is a single point on those of r²SCAN+rVV10. A film is a bulk cell, strained from its own composition's stress-free polar phase. The nearest checks against measurements follow, for r²SCAN+rVV10. The polarisation by the tetragonal route, against spontaneous ones inferred from Y-doped HfO2 films: 12% off on 3 values (mark 20%). This met our marks. That polarisation, against √3 times the remanent one of (111) HfO2 films with Ce, Y or Zr: 2.1 times as large on 5 values (mark 20%); the changes are 46% off; 2 of 2 go the right way. This missed our marks. A remanent value counts only the part of a film that is polar and switches."], "members": [{"member": "Hf0.5Zr0.5O2", "r²SCAN+rVV10": 74.1, "r²SCAN": 77.1, "PBEsol": 73.2, "LDA": 70.7}, {"member": "HfO2", "r²SCAN+rVV10": 74.2, "r²SCAN": 77.0, "PBEsol": 73.4, "LDA": 71.0}, {"member": "ZrO2", "r²SCAN+rVV10": 74.1, "r²SCAN": 77.1, "PBEsol": 73.3, "LDA": 70.8}], "agreement": {"margin": 0.3, "all methods": {"on_each_member's_sign": {"agree": 3, "disagree": 0}, "on_each_pair's_order": {"agree": 0, "disagree": 0, "too_close_to_tell": 3}}, "r²SCAN against r²SCAN+rVV10": {"on_each_member's_sign": {"agree": 3, "disagree": 0}, "on_each_pair's_order": {"agree": 0, "disagree": 0, "too_close_to_tell": 3}, "mean_difference": 2.93, "mean_absolute_difference_as_percent_of_the_mean_size": 4.0, "mean_absolute_difference_in_changes_between_members_as_percent_of_their_mean_size": null}, "PBEsol against r²SCAN+rVV10": {"on_each_member's_sign": {"agree": 3, "disagree": 0}, "on_each_pair's_order": {"agree": 0, "disagree": 0, "too_close_to_tell": 3}, "mean_difference": -0.833, "mean_absolute_difference_as_percent_of_the_mean_size": 1.1, "mean_absolute_difference_in_changes_between_members_as_percent_of_their_mean_size": null}, "LDA against r²SCAN+rVV10": {"on_each_member's_sign": {"agree": 3, "disagree": 0}, "on_each_pair's_order": {"agree": 0, "disagree": 0, "too_close_to_tell": 3}, "mean_difference": -3.3, "mean_absolute_difference_as_percent_of_the_mean_size": 4.5, "mean_absolute_difference_in_changes_between_members_as_percent_of_their_mean_size": null}}}]}